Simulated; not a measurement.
{"formula": "Ca6Co5O15", "space_group": "C2", "property": "electric field gradients and quadrupole couplings", "method": {"name": "r²SCAN+U (U = 2.3 eV on Co)", "program": "dft", "known_error": "In our tests on 74 crystals, none a known magnet or with a U, 83 quadrupole couplings lay typically 10% from the measured ones, but small ones can be far off, and in four salts with nearly degenerate d orbitals Fe's Mössbauer splittings were mostly 1.6 to 3 times too large."}, "notes": ["The gradients are for atoms at rest. Vzz is the tensor's principal value of largest size. A coupling is the size of eQVzz/h, for the isotope's tabulated quadrupole moment Q (Stone, IAEA, INDC(NDS)-0833, 2021). A site's number counts its element's sites in the structure's order.", "The gradients are those of the magnetic state, whose order, uneven filling of the orbitals or slight distortion can give a site a gradient or an asymmetry that the structure's symmetry forbids. Where it makes a site's atoms differ, the largest is given. An NQR line leaves out the hyperfine field of that order, which would split it.", "The remaining notes are on the crystal's structure and ground state.", "In our tests on oxides, the gap in r²SCAN with a U missed measured ones by 0.5 eV on average, and was about as often too wide as too narrow.", "r²SCAN+U can choose the wrong magnetic order, or give one to a crystal that really has none.", "With a U, an order of the d orbitals can distort a crystal far more than it really does."], "caution": "The crystal's structure or ground state is in some doubt; see the notes after the results.", "values": {"sites": {"Ca1": {"Vzz_1e21_V_per_m2": 2.81, "asymmetry": 0.17, "isotope": "43Ca", "quadrupole_coupling_size_MHz": 2.77, "highest_NQR_line_MHz": 0.592}, "Ca2": {"Vzz_1e21_V_per_m2": -4.16, "asymmetry": 0.26, "isotope": "43Ca", "quadrupole_coupling_size_MHz": 4.1, "highest_NQR_line_MHz": 0.872}, "Ca3": {"Vzz_1e21_V_per_m2": -3.86, "asymmetry": 0.32, "isotope": "43Ca", "quadrupole_coupling_size_MHz": 3.81, "highest_NQR_line_MHz": 0.808}, "Ca4": {"Vzz_1e21_V_per_m2": 2.73, "asymmetry": 0.04, "isotope": "43Ca", "quadrupole_coupling_size_MHz": 2.69, "highest_NQR_line_MHz": 0.577}, "Co1": {"Vzz_1e21_V_per_m2": -11.1, "asymmetry": 0.4, "Vzz_axis": "along a", "isotope": "59Co", "quadrupole_coupling_size_MHz": 113, "highest_NQR_line_MHz": 23.7}, "Co2": {"Vzz_1e21_V_per_m2": 0.88, "asymmetry": 0.43, "Vzz_axis": "at 40° to its shortest bond (to O)", "isotope": "59Co", "quadrupole_coupling_size_MHz": 8.94, "highest_NQR_line_MHz": 1.88}, "Co3": {"Vzz_1e21_V_per_m2": -13.1, "asymmetry": 0.41, "Vzz_axis": "at 71° to its shortest bond (to O)", "isotope": "59Co", "quadrupole_coupling_size_MHz": 133, "highest_NQR_line_MHz": 28.0}, "O1": {"Vzz_1e21_V_per_m2": -8.23, "asymmetry": 0.07, "isotope": "17O", "quadrupole_coupling_size_MHz": 5.1, "highest_NQR_line_MHz": 1.53}, "O2": {"Vzz_1e21_V_per_m2": -8.77, "asymmetry": 0.17, "isotope": "17O", "quadrupole_coupling_size_MHz": 5.43, "highest_NQR_line_MHz": 1.62}, "O3": {"Vzz_1e21_V_per_m2": -9.89, "asymmetry": 0.16, "isotope": "17O", "quadrupole_coupling_size_MHz": 6.12, "highest_NQR_line_MHz": 1.83}, "O4": {"Vzz_1e21_V_per_m2": -8.05, "asymmetry": 0.1, "isotope": "17O", "quadrupole_coupling_size_MHz": 4.98, "highest_NQR_line_MHz": 1.49}, "O5": {"Vzz_1e21_V_per_m2": -8.24, "asymmetry": 0.52, "isotope": "17O", "quadrupole_coupling_size_MHz": 5.1, "highest_NQR_line_MHz": 1.46}, "O6": {"Vzz_1e21_V_per_m2": -8.76, "asymmetry": 0.23, "isotope": "17O", "quadrupole_coupling_size_MHz": 5.42, "highest_NQR_line_MHz": 1.61}, "O7": {"Vzz_1e21_V_per_m2": -6.56, "asymmetry": 0.73, "isotope": "17O", "quadrupole_coupling_size_MHz": 4.06, "highest_NQR_line_MHz": 1.12}, "O8": {"Vzz_1e21_V_per_m2": -7.32, "asymmetry": 0.61, "isotope": "17O", "quadrupole_coupling_size_MHz": 4.53, "highest_NQR_line_MHz": 1.28}}}, "structure": {"cell": {"a": 9.75, "b": 9.067, "c": 6.657, "beta": 95.07}, "sites": [["Ca", "2a", 0, 0, 0], ["Ca", "2b", 0, 0.8336, 0.5], ["Ca", "4c", 0.1503, 0.2978, 0.809], ["Ca", "4c", 0.1806, 0.4646, 0.3554], ["Co", "2a", 0, 0.6395, 0], ["Co", "4c", 0.0994, 0.1443, 0.4], ["Co", "4c", 0.202, 0.6432, 0.8017], ["O", "2b", 0, 0.3052, 0.5], ["O", "4c", 0.0388, 0.5289, 0.7813], ["O", "4c", 0.0737, 0.7903, 0.8432], ["O", "4c", 0.08, 0.0628, 0.6605], ["O", "4c", 0.1224, 0.2378, 0.1479], ["O", "4c", 0.1917, 0.6127, 0.0712], ["O", "4c", 0.194, 0.9846, 0.2818], ["O", "4c", 0.2156, 0.7125, 0.5341]], "relaxed_in": "r²SCAN+U (U = 2.3 eV on Co)", "starting_structure": "a guess, made by putting other elements into another crystal's structure, and relaxing or resizing it with learned potentials"}, "ground_state": {"method": "r²SCAN+U", "program": "dft", "energy_above_hull_meV_per_atom": 35, "magnetic_order": "ferrimagnetic", "kind_of_order_is_decided_in_this_method": false}, "notes_on_the_results": {"notes": ["By Löwdin's projections, Co1's d orbitals hold 7.11 electrons, and dxy + dx²−y² − (dxz + dyz)/2 − dz² is −0.36, with z along the axis of Vzz; Co2's d orbitals hold 7.32 electrons, and dxy + dx²−y² − (dxz + dyz)/2 − dz² is +0.10, with z along the axis of Vzz; Co3's d orbitals hold 7.11 electrons, and dxy + dx²−y² − (dxz + dyz)/2 − dz² is −0.43, with z along the axis of Vzz. These counts move charge from anions to cations, so they compare only between sites with like neighbours, and to about 0.03 electron. A positive imbalance makes Vzz more positive, but uneven p orbitals, which aren't counted, often outweigh it.", "The remaining notes are on the crystal's structure and ground state.", "The crystal's relaxation began in space group R32 with 26 atoms in the primitive cell, and didn't keep that symmetry.", "The magnetic order is undecided, since the lowest states are too close to rank with confidence.", "The electrons with a U may settle in several states, and this is the lowest that a search found in this cell."]}, "run_times": {"this_property": ["r²SCAN+U single point with electric field gradients (26 atoms, 128 k-points, spin-polarised): 1.7 min on 16 vCPUs (AMD EPYC).", "r²SCAN+U single point (26 atoms, 128 k-points, spin-polarised): 3.3 min on 16 vCPUs (AMD EPYC).", "Together these used 79 vCPU-minutes."]}}